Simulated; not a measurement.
{"formula": "Ti8Sn4ON3", "space_group": "P-3m1", "property": "relaxed structure and formation energy", "method": {"name": "r²SCAN", "program": "dft", "known_error": "On compounds other than oxides and halides in our tests, it missed measured formation enthalpies by 0.06 eV per atom and volumes by 1.6% on average. Its competing phases and elements may have used any of our builds. Put on one zero, their energies agreed within 0.13 meV per atom in nine of ten, but about one magnetic run in fifty ended in another state."}, "notes": ["A learned potential took the relaxation's first steps, and DFT finished it. No distortion of lower symmetry was looked for, except any that an order of spins or orbitals brings, so the crystal may be unstable against one.", "The values with spin–orbit coupling rest on a further run, with no atom moved. All the others leave it out.", "The hull is built from a list of measured and predicted phases of these elements, in the same method. Most of those were relaxed by a learned potential and then loosely by DFT, which in a few left the potential's cell as it was.", "In our tests the cohesive energies of 22 transition metals missed by 0.4 eV per atom on average, and a compound carries its elements' errors in proportion.", "The states at the Fermi level are averaged over about 0.1 eV.", "A label such as Ti1 counts that element's sites, in the structure's order.", "Our list of phases has no other structure of this formula, so none was compared.", "This is the lowest state found from ten collinear starts."], "values": {"formation_energy_eV_per_atom": -1.217, "energy_above_hull_meV_per_atom": 56, "cohesive_energy_eV_per_atom": 5.45, "band_gap_eV": 0.0, "states_at_fermi_level_per_eV_per_atom": 0.77, "unenhanced_sommerfeld_coefficient_mJ_per_K2_per_mol_of_atoms": 1.81, "density_g_per_cm3": 6.57, "volume_Å3_per_atom": 14.48, "magnetic_order": "none", "formation_energy_with_spin_orbit_eV_per_atom": -1.217, "band_gap_with_spin_orbit_eV": 0.0, "states_at_fermi_level_with_spin_orbit_per_eV_per_atom": 0.77, "dimensions_of_bonding": 3, "is_polar": false, "nearest_neighbours_Å": {"Ti–N": 2.1, "Ti–O": 2.12, "Ti–Sn": 2.9}, "neighbours": {"Ti1": "3 O at 2.12 Å, 9 Ti (3 at 2.82 and 6 at 3.16 Å) and 3 Sn at 2.90 Å", "Ti2, Ti3 and Ti4": "3 N at 2.10 to 2.11 Å, 9 Ti (3 at 2.77 to 2.78 and 6 at 3.16 Å) and 3 Sn at 2.94 Å", "Sn1 and Sn2": "6 Ti at 2.90 to 2.94 Å and 6 Sn at 3.16 Å [anticuboctahedron]", "O": "6 Ti at 2.12 Å [OTi₆ octahedron, angles 84 to 96°]", "N1 and N2": "6 Ti at 2.10 to 2.11 Å [NTi₆ octahedron, angles 83 to 97°]"}, "lowest_mixture_of_other_formulas": [{"formula": "Ti2Sn3", "space_group": "Cmce", "share_of_atoms": 0.349, "formation_energy_eV_per_atom": -0.303, "structure_is_from": "the Materials Project"}, {"formula": "Ti6N5", "space_group": "C2/m", "share_of_atoms": 0.324, "formation_energy_eV_per_atom": -1.854, "structure_is_from": "Alexandria"}, {"formula": "Ti3SnN", "space_group": "Cmcm", "share_of_atoms": 0.202, "formation_energy_eV_per_atom": -1.076, "structure_is_from": "OQMD"}, {"formula": "TiO", "space_group": "P-62m", "share_of_atoms": 0.125, "formation_energy_eV_per_atom": -2.804, "structure_is_from": "the Materials Project"}], "energy_above_that_mixture_meV_per_atom": 56}, "structure": {"cell": {"a": 3.161, "c": 26.771}, "sites": [["Ti", "2d", "1/3", "2/3", 0.0402], ["Ti", "2d", "1/3", "2/3", 0.2105], ["Ti", "2d", "1/3", "2/3", 0.539], ["Ti", "2d", "1/3", "2/3", 0.7111], ["Sn", "2d", "1/3", "2/3", 0.3749], ["Sn", "2d", "1/3", "2/3", 0.8755], ["O", "1a", 0, 0, 0], ["N", "1b", 0, 0, 0.5], ["N", "2c", 0, 0, 0.2498]], "relaxed_in": "r²SCAN", "before_relaxation": {"source": "a calculated one, made by putting other elements into a structure from the Materials Project or the Crystallography Open Database and relaxing it with the learned potential PET-OMat", "space_group": "P-3m1", "cell": {"a": 3.181, "c": 26.707}, "sites": [["Ti", "2d", "1/3", "2/3", 0.0406], ["Ti", "2d", "1/3", "2/3", 0.2096], ["Ti", "2d", "1/3", "2/3", 0.5398], ["Ti", "2d", "1/3", "2/3", 0.7108], ["Sn", "2d", "1/3", "2/3", 0.3747], ["Sn", "2d", "1/3", "2/3", 0.8758], ["O", "1a", 0, 0, 0], ["N", "1b", 0, 0, 0.5], ["N", "2c", 0, 0, 0.2495]]}}, "notes_on_the_results": {"notes": ["Through its 3 O, Ti1 shares edges with 3 Ti, and corners with 9 Ti (Ti–O–Ti 96 to 180°). Through their 3 N, Ti2 to Ti4 each share edges with 3 Ti, and corners with 9 Ti (Ti–N–Ti 97 to 180°). That count leaves out Sn.", "The formation energy is relative to ω-Ti (lower in r²SCAN than its usual form), grey Sn, O₂ molecules and N₂ molecules."]}, "run_times": {"relaxation_and_ground_state": ["The learned potential PET-MAD, first guess at the structure, which DFT may not use (16 atoms): 8 s on 4 vCPUs (AMD EPYC).", "r²SCAN single point, 13 runs (16 atoms): from 8 s (144 k-points, light settings) to 49 s (144 k-points, spin-polarised, light settings) on 4 vCPUs (AMD EPYC), summing to 5.8 min.", "r²SCAN single point, 4 runs: from 11 s (16 atoms, 512 k-points) to 29 s (16 atoms, 512 k-points, spin-polarised) on 16 vCPUs (AMD EPYC), summing to 82 s.", "r²SCAN relaxation, 4 runs (16 atoms): from 14 s (225 k-points, 7 steps) to 47 s (512 k-points, spin-polarised, 5 steps) on 16 vCPUs (AMD EPYC), summing to 2.0 min.", "r²SCAN single point with band energies (16 atoms, 225 k-points, bands at 102 k-points): 12 s on 16 vCPUs (AMD EPYC).", "r²SCAN single point with density of states (16 atoms, 144 k-points, 1,152-point k-mesh for the density of states): 12 s on 16 vCPUs (AMD EPYC).", "r²SCAN+SOC single point with density of states (16 atoms, 144 k-points, 1,152-point k-mesh for the density of states): 38 s on 16 vCPUs (AMD EPYC).", "Together these used 93 vCPU-minutes."]}}